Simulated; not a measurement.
{"formula": "BaAgZnSn2", "space_group": "I-4m2", "property": "plasma frequency and Fermi velocity", "method": {"name": "r²SCAN", "program": "The DFT code and BoltzTraP2 26.3.1", "known_error": "In our tests on 28 metals, its plasma frequencies missed the measured ones by 13% in the median and were mostly too high, most of all in the magnets Fe and FeSn, at 1.7 and 2.6 times the measured."}, "notes": ["BoltzTraP2 interpolated the bands from 153 irreducible k-points. The sums over the Fermi surface are at 300 K, without spin–orbit coupling. The plasma frequency is Drude's, unscreened. All electrons are taken to have one mean free path λ, which isn't calculated. Correlations that make electrons heavier are left out."], "values": {"plasma_frequency_eV": 4.36, "rms_fermi_velocity_1e5_m_per_s": 7.76, "resistivity_times_mean_free_path_1e-16_ohm_m2": 21.1, "lowest_plasma_frequency_eV": 3.83, "highest_plasma_frequency_eV": 4.6, "resistivity_times_mean_free_path_along_best_axis_1e-16_ohm_m2": 19.7, "resistivity_times_mean_free_path_along_worst_axis_1e-16_ohm_m2": 24.8}, "structure": {"cell": {"a": 4.783, "c": 11.577}, "sites": [["Ba", "2a", 0, 0, 0], ["Ag", "2c", 0, 0.5, 0.25], ["Zn", "2d", 0, 0.5, 0.75], ["Sn", "4e", 0, 0, 0.3745]], "relaxed_in": "r²SCAN", "starting_structure": "a calculated one from the Open Quantum Materials Database"}, "ground_state": {"method": "r²SCAN", "program": "dft", "energy_above_hull_meV_per_atom": 9, "magnetic_order": "none"}, "notes_on_the_results": {"notes": ["The plasma frequency is 4.60 eV in the ab plane and 3.83 along c, with a root mean square of 4.36. On their own k-mesh, these sums have 0.32 states per eV and atom at the Fermi level.", "The resistivity times λ is 19.7 × 10⁻¹⁶ Ω m² in the ab plane and 24.8 along c, with a harmonic mean of 21.1."]}, "run_times": {"this_property": ["r²SCAN single point with band energies, 3 runs (5 atoms, 400 k-points): from 17 s (bands at 65 k-points) to 40 s (bands at 320 k-points) on 4 vCPUs (AMD EPYC), summing to 81 s.", "BoltzTraP2, band interpolation and Boltzmann transport, 2 runs (5 atoms): 9 s (3 bands, 65 irreducible k-points) and 9 s (4 bands, 153 irreducible k-points) on 4 vCPUs (AMD EPYC).", "Together these used 6.6 vCPU-minutes."]}}